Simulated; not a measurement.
{"material": "amorphous SiO₂/largely crystalline HfO₂ with an oxide layer of 75% Al and 25% Ag", "family": "dipole layers between amorphous silica and largely crystalline hafnia", "design": {"dopant": "Al", "codopant": "Ag", "share": 25}, "added_cations_1e14_per_cm2": {"Ag": 1.81, "Al": 5.44}, "method": "Learned potentials made this structure. NEP89 quenched the two films, and PET-MAD relaxed them, and then, with every mass set to 25 u, melted the middle of the stack at 5000 K, held it at 3200 K for 4.5 ps, cooled it to 1400 K in 9 ps and then to 100 K, and relaxed it. r²SCAN at 500 eV (PAW, Γ point, dipole correction) then relaxed it for up to 12 steps, towards 0.12 eV/Å. Atoms tagged 0 stayed where the potentials put them, and those tagged 2 moved as one body. The undoped stacks' and crystalline oxides' values were calculated beforehand in the DFT code, with the same PAW files. A threshold shift is the vacuum step of a blank, which is the same stack with a layer of HfO₂, less this stack's.", "check_against_measurements": "This method missed its check: for six elements, differences between mean shifts were 0.32 V off, where 0.25 was allowed and predicting no change gives 0.44. That supports a large change's direction, and not its size. The other quantities are unchecked. No measured shift was compared for Ag. Measured with Al alone, in other stacks: +40 mV for each 10¹⁴/cm² (Suarez-Segovia et al., IEEE Electron Device Letters), and +0.12 V for 0.56 nm of its oxide (Zheng et al., IEEE Transactions on Electron Devices, 2022).", "limits": "There is no silicon channel, gate metal or fixed charge, and the layer was put at the interface by hand. The potentials have no explicit long-range electrostatics. PET-MAD's energies favour large dipoles more than r²SCAN's do, so it probably exaggerates differences between layers. The slab's free faces can set its gap. The melt's height is fixed by an assumed volume for each oxide, which the added thickness mostly repeats.", "note": "This is one small glass. Its step scatters from glass to glass by 0.6 to 1.2 V, depending on the layer, so only the mean of many is a prediction. A state's shares are as the DFT code divides it among the atoms, and another division would give other shares.", "zero_of_the_shifts": "The blank only adds HfO₂ to HfO₂, which should shift nothing, yet its vacuum step lies 0.26 ± 0.05 V from that of the stack with no layer, for an unknown cause. So the zero of these shifts is unsure by about that much, and those from the blank were mostly more negative than the measured ones.", "threshold_shift_of_all_cells_V": {"mean": -0.353, "standard_error": 0.078, "cells": 125, "mean_from_the_stack_with_no_layer": -0.095}, "r2SCAN": {"vacuum_step_hafnia_less_silica_eV": -0.909, "slab_gap_eV": 3.212, "highest_filled_state_shares": {"Si": 0.0, "O": 0.5, "Hf": 0.02, "Al": 0.01, "Ag": 0.46}, "lowest_empty_state_shares": {"Si": 0.04, "O": 0.43, "Hf": 0.03, "Al": 0.03, "Ag": 0.47}, "threshold_shift_V": -0.564, "largest_force_left_eV_per_angstrom": 0.114, "dopants": {"Ag": {"effective_coordination_number": 3.18, "oxygen_bond_angstrom": 2.35, "share_of_its_oxygens_on_Si": 0.57, "share_of_its_oxygens_on_Hf": 0.29}, "Al": {"effective_coordination_number": 4.07, "oxygen_bond_angstrom": 1.784, "share_of_its_oxygens_on_Si": 0.4, "share_of_its_oxygens_on_Hf": 0.7}}, "Si_O_Si_bridges": 41, "oxygens_on_one_Si": 14, "O_O_bonds": 0}, "structure_from_the_learned_potentials": {"cell_angstrom": [10.5, 10.5, 28.0], "elements": "Si Si O O O O O Si O O Si O O O Si O O O Si O O Si Si O O O O Si O O O O Si O Si O Si O Si O O O O O Si O Si Si Si O O Si Si O O O O O O Si O O O O O Si O Si Si O Si O O O O Hf O Hf Hf Hf O O O O O O Hf Hf Hf O O O Hf Hf Hf O O O O O Hf O O O O Hf Hf O O Hf O Hf O O O Hf Hf O O O Hf Hf O O Hf O Hf Hf O Hf O Hf O O O O O O O O O O O O Al O O Ag O O O Al Al Al O Al Al O Ag O O O", "tags": "000111010100000011001001000110110001111011011111100000000101101100010110222122122112112112122112112122221111222212121212121111222122111111112222111111111111111111", "positions_angstrom": [[7.484, 8.54, 5.973], [7.099, 0.85, 5.961], [1.597, 6.34, 5.63], [4.985, 0.298, 11.651], [5.072, 4.541, 11.852], [9.999, 2.579, 11.348], [4.735, 9.194, 8.639], [2.204, 2.733, 13.348], [6.748, 2.186, 5.095], [0.344, 10.359, 11.467], [2.865, 2.581, 6.098], [6.34, 3.605, 7.205], [8.898, 7.745, 6.019], [1.711, 3.65, 5.661], [1.023, 4.974, 6.272], [5.766, 0.5, 6.861], [3.337, 6.376, 11.369], [7.616, 4.372, 12.037], [5.43, 6.338, 5.736], [4.28, 2.982, 5.458], [6.353, 2.473, 10.818], [6.027, 9.98, 8.111], [9.657, 0.68, 7.791], [8.399, 5.501, 14.142], [5.428, 6.012, 7.351], [2.886, 7.628, 7.587], [1.308, 4.886, 7.874], [3.548, 4.772, 11.361], [1.064, 6.538, 10.241], [9.919, 5.189, 6.08], [6.472, 0.333, 9.408], [6.408, 3.588, 14.395], [6.574, 5.019, 7.988], [10.076, 2.051, 8.586], [5.82, 3.424, 5.664], [1.615, 2.611, 9.9], [5.5, 1.172, 10.416], [6.295, 9.068, 13.019], [2.19, 7.45, 10.984], [6.456, 7.503, 5.307], [4.114, 1.633, 9.743], [10.104, 4.525, 9.642], [7.07, 8.876, 7.521], [1.689, 8.204, 12.304], [6.379, 4.056, 11.024], [6.542, 4.823, 9.595], [7.751, 4.099, 13.655], [5.141, 10.21, 13.151], [9.444, 9.975, 10.703], [3.097, 2.569, 7.697], [2.08, 8.963, 5.501], [1.762, 10.338, 6.332], [2.645, 7.499, 5.983], [8.332, 1.097, 6.981], [2.472, 10.2, 7.775], [7.482, 9.965, 5.161], [10.321, 6.966, 8.031], [2.632, 8.653, 9.996], [4.007, 6.961, 5.293], [0.461, 5.748, 8.974], [2.016, 1.321, 12.567], [2.395, 1.121, 5.577], [9.484, 10.098, 9.066], [3.543, 4.225, 9.823], [0.201, 0.15, 6.661], [9.241, 6.435, 6.91], [7.943, 5.784, 7.601], [0.033, 2.93, 9.882], [3.154, 8.936, 8.509], [8.807, 8.642, 11.481], [3.07, 2.762, 9.275], [5.884, 4.93, 5.009], [5.655, 4.198, 20.975], [5.657, 7.698, 20.968], [8.182, 0.705, 21.169], [0.33, 8.336, 18.615], [8.179, 7.703, 21.166], [4.398, 0.698, 22.552], [1.816, 0.817, 17.933], [9.648, 4.201, 22.564], [2.928, 7.695, 21.159], [7.531, 7.157, 16.433], [3.732, 7.319, 17.393], [0.408, 0.711, 20.971], [2.673, 2.322, 19.141], [9.164, 5.018, 16.735], [4.4, 4.196, 22.558], [7.412, 4.145, 17.82], [10.062, 1.347, 12.915], [5.688, 2.45, 22.932], [3.414, 4.324, 17.239], [0.404, 4.198, 20.981], [9.648, 7.701, 22.553], [5.45, 7.04, 16.318], [4.677, 3.787, 15.595], [3.249, 2.444, 22.987], [6.0, 7.653, 18.278], [3.349, 2.904, 14.445], [0.44, 9.453, 22.915], [4.564, 9.804, 18.79], [1.816, 9.449, 21.448], [0.406, 7.697, 20.97], [2.932, 0.701, 21.162], [3.249, 9.446, 22.973], [7.597, 5.714, 19.14], [7.258, 1.469, 15.27], [4.089, 3.893, 19.13], [1.008, 4.968, 15.501], [8.498, 5.956, 22.986], [9.652, 0.702, 22.556], [5.659, 0.708, 20.973], [1.812, 2.448, 21.461], [1.135, 6.692, 17.986], [5.688, 9.449, 22.92], [5.362, 2.075, 16.45], [7.064, 5.951, 21.457], [10.21, 3.408, 15.865], [8.18, 4.202, 21.178], [0.668, 2.15, 17.033], [3.25, 5.951, 22.984], [4.275, 7.827, 19.231], [7.067, 9.453, 21.456], [5.988, 3.168, 18.824], [8.425, 0.494, 11.519], [5.2, 0.11, 17.112], [3.083, 0.202, 16.495], [4.397, 7.696, 22.547], [1.812, 5.946, 21.46], [8.501, 9.452, 22.984], [2.348, 6.058, 16.499], [0.439, 5.953, 22.932], [7.064, 2.452, 21.463], [0.703, 2.748, 14.056], [7.082, 0.074, 16.638], [1.765, 9.596, 19.319], [8.521, 0.264, 14.014], [3.812, 5.834, 19.562], [4.134, 5.883, 15.236], [8.912, 8.346, 18.69], [0.494, 9.685, 17.078], [8.5, 2.451, 22.991], [5.688, 5.95, 22.924], [0.44, 2.448, 22.935], [2.929, 4.197, 21.175], [8.871, 6.376, 15.618], [2.454, 4.01, 12.3], [8.768, 2.847, 14.047], [9.018, 6.549, 12.114], [0.715, 10.173, 14.12], [3.565, 9.755, 13.564], [9.909, 7.656, 15.124], [0.459, 8.993, 15.421], [7.697, 7.242, 18.244], [7.873, 9.713, 12.699], [8.312, 2.666, 16.649], [3.275, 9.334, 15.304], [1.786, 9.999, 12.695], [2.059, 8.084, 15.447], [0.995, 6.438, 13.679], [4.946, 8.986, 15.784], [6.059, 5.008, 16.73], [5.689, 0.828, 14.148]]}, "structure_after_r2SCAN": {"cell_angstrom": [10.5, 10.5, 28.0], "elements": "Si Si O O O O O Si O O Si O O O Si O O O Si O O Si Si O O O O Si O O O O Si O Si O Si O Si O O O O O Si O Si Si Si O O Si Si O O O O O O Si O O O O O Si O Si Si O Si O O O O Hf O Hf Hf Hf O O O O O O Hf Hf Hf O O O Hf Hf Hf O O O O O Hf O O O O Hf Hf O O Hf O Hf O O O Hf Hf O O O Hf Hf O O Hf O Hf Hf O Hf O Hf O O O O O O O O O O O O Al O O Ag O O O Al Al Al O Al Al O Ag O O O", "tags": "000111010100000011001001000110110001111011011111100000000101101100010110222122122112112112122112112122221111222212121212121111222122111111112222111111111111111111", "positions_angstrom": [[7.484, 8.54, 5.973], [7.099, 0.85, 5.961], [1.597, 6.34, 5.63], [5.122, 0.257, 11.575], [5.17, 4.575, 11.84], [10.07, 2.585, 11.316], [4.735, 9.194, 8.639], [2.375, 2.734, 13.216], [6.748, 2.186, 5.095], [0.488, 10.367, 11.346], [2.865, 2.581, 6.098], [6.34, 3.605, 7.205], [8.898, 7.745, 6.019], [1.711, 3.65, 5.661], [1.023, 4.974, 6.272], [5.766, 0.5, 6.861], [3.441, 6.407, 11.268], [7.76, 4.392, 11.906], [5.43, 6.338, 5.736], [4.28, 2.982, 5.458], [6.413, 2.49, 10.788], [6.027, 9.98, 8.111], [9.657, 0.68, 7.791], [8.69, 5.476, 13.967], [5.428, 6.012, 7.351], [2.886, 7.628, 7.587], [1.308, 4.886, 7.874], [3.665, 4.806, 11.293], [1.112, 6.529, 10.225], [9.919, 5.189, 6.08], [6.522, 0.36, 9.358], [6.633, 3.625, 14.239], [6.574, 5.019, 7.988], [10.076, 2.051, 8.586], [5.82, 3.424, 5.664], [1.655, 2.692, 9.859], [5.563, 1.194, 10.375], [6.451, 9.035, 12.944], [2.248, 7.446, 10.954], [6.456, 7.503, 5.307], [4.151, 1.644, 9.746], [10.098, 4.541, 9.629], [7.07, 8.876, 7.521], [1.784, 8.207, 12.275], [6.457, 4.071, 10.996], [6.557, 4.848, 9.58], [7.985, 4.1, 13.502], [5.305, 10.189, 13.074], [9.563, 9.959, 10.649], [3.097, 2.569, 7.697], [2.08, 8.963, 5.501], [1.762, 10.338, 6.332], [2.645, 7.499, 5.983], [8.332, 1.097, 6.981], [2.472, 10.2, 7.775], [7.482, 9.965, 5.161], [10.321, 6.966, 8.031], [2.631, 8.678, 9.988], [4.007, 6.961, 5.293], [0.468, 5.752, 8.968], [2.213, 1.338, 12.409], [2.395, 1.121, 5.577], [9.526, 10.063, 9.015], [3.664, 4.239, 9.764], [0.201, 0.15, 6.661], [9.241, 6.435, 6.91], [7.943, 5.784, 7.601], [0.065, 2.951, 9.854], [3.154, 8.936, 8.509], [8.964, 8.621, 11.43], [3.123, 2.783, 9.266], [5.884, 4.93, 5.009], [5.976, 4.293, 20.687], [5.978, 7.794, 20.68], [8.504, 0.8, 20.881], [0.584, 8.373, 18.425], [8.501, 7.798, 20.878], [4.72, 0.793, 22.264], [2.037, 0.864, 17.757], [9.969, 4.296, 22.276], [3.25, 7.79, 20.871], [7.755, 7.211, 16.157], [3.977, 7.382, 17.147], [0.729, 0.806, 20.683], [2.959, 2.404, 18.899], [9.401, 5.097, 16.572], [4.721, 4.291, 22.27], [7.654, 4.238, 17.62], [10.214, 1.321, 12.847], [6.01, 2.545, 22.644], [3.655, 4.39, 17.023], [0.725, 4.294, 20.693], [9.97, 7.797, 22.265], [5.683, 7.102, 16.056], [4.889, 3.842, 15.386], [3.57, 2.539, 22.699], [6.252, 7.772, 17.988], [3.558, 2.916, 14.268], [0.761, 9.548, 22.627], [4.766, 9.89, 18.585], [2.138, 9.544, 21.16], [0.728, 7.792, 20.682], [3.254, 0.797, 20.874], [3.571, 9.541, 22.685], [7.826, 5.841, 18.897], [7.466, 1.517, 15.14], [4.382, 3.966, 18.9], [1.232, 5.011, 15.329], [8.82, 6.052, 22.698], [9.973, 0.798, 22.268], [5.98, 0.804, 20.685], [2.134, 2.544, 21.173], [1.392, 6.73, 17.811], [6.009, 9.545, 22.632], [5.568, 2.146, 16.263], [7.386, 6.046, 21.17], [10.432, 3.456, 15.719], [8.501, 4.297, 20.89], [0.881, 2.218, 16.888], [3.571, 6.046, 22.696], [4.547, 7.907, 18.972], [7.388, 9.548, 21.168], [6.281, 3.194, 18.603], [8.543, 0.471, 11.458], [5.4, 0.183, 16.915], [3.287, 0.264, 16.309], [4.718, 7.791, 22.26], [2.133, 6.041, 21.172], [8.822, 9.547, 22.696], [2.59, 6.104, 16.313], [0.76, 6.048, 22.644], [7.386, 2.548, 21.175], [0.896, 2.736, 13.949], [7.297, 0.139, 16.509], [2.046, 9.64, 19.062], [8.703, 0.241, 13.939], [4.113, 5.911, 19.292], [4.349, 5.928, 15.0], [9.165, 8.417, 18.414], [0.716, 9.745, 16.892], [8.822, 2.546, 22.704], [6.009, 6.045, 22.636], [0.762, 2.543, 22.647], [3.25, 4.293, 20.887], [9.119, 6.412, 15.414], [2.551, 4.048, 12.201], [8.959, 2.828, 13.891], [9.256, 6.498, 11.901], [0.896, 10.237, 13.98], [3.717, 9.765, 13.44], [10.106, 7.713, 14.909], [0.647, 9.036, 15.254], [7.933, 7.345, 17.962], [8.029, 9.685, 12.644], [8.539, 2.735, 16.473], [3.458, 9.363, 15.178], [1.963, 10.026, 12.563], [2.241, 8.123, 15.29], [1.178, 6.396, 13.533], [5.149, 9.055, 15.577], [6.268, 5.074, 16.542], [5.883, 0.833, 14.029]]}, "run_times": ["melt and quench of 2 cells with the learned potential PET-MAD, 64 runs (162 atoms): 2,179 to 6,500 s each on 4 vCPUs (AMD EPYC, Intel Xeon).", "r²SCAN relaxation, 127 runs (162 atoms): 92 to 948 s each on 16 vCPUs (AMD EPYC, Intel Xeon).", "HSE06 single point, 4 runs (162 atoms): 328 to 1,134 s each on 16 vCPUs (AMD EPYC, Intel Xeon)."]}